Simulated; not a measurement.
{"formula": "Ta3AlC2", "space_group": "P6_3/mmc", "property": "dilute substitutional solute", "of": {"solute": "La"}, "method": {"name": "r²SCAN supercell, relaxed in a fixed cell and corrected for its strain", "program": "dft", "known_error": "In pure non-magnetic metals, plain r²SCAN missed 22 measured heats of solution by 0.13 eV on average and up to 0.5, 32 changes of volume by 0.6 Å³ and up to 3.8, with transition metals' the worst, and 18 bindings with a vacancy by 0.07 eV and up to 0.2, and all three heats at saturation were 0.3 to 0.7 eV too high; no compound was checked."}, "notes": ["One atom of La took the place of one of Ta or Al or C in a supercell of 108 atoms that repeats every 9.3 Å, and the atoms were relaxed in the fixed cell. Each of four unlike sites was calculated.", "An element's sites are numbered in the order in which the structure lists them.", "The values leave out spin–orbit coupling."], "values": {"replaces": "Ta", "site": ["Ta", "4f", "1/3", "2/3", 0.1342], "heat_of_solution_from_its_element_eV": 2.63, "chemical_potential_of_the_replaced_atom_for_that_heat_from_its_element_eV": -1.0, "heat_of_solution_at_saturation_eV": 3.87, "change_of_volume_Å3_per_solute_atom": 14.4}, "structure": {"cell": {"a": 3.088, "c": 19.189}, "sites": [["Ta", "2a", 0, 0, 0], ["Ta", "4f", "1/3", "2/3", 0.1342], ["Al", "2b", 0, 0, 0.25], ["C", "4f", "1/3", "2/3", 0.5682]], "relaxed_in": "r²SCAN", "starting_structure": "a measured one from the Crystallography Open Database"}, "ground_state": {"method": "r²SCAN", "program": "dft", "energy_above_hull_meV_per_atom": 0, "magnetic_order": "none"}, "notes_on_the_results": {"notes": ["Its heat of solution on Ta2 is 2.63 eV, counted from double hcp La (space group P6_3/mmc). That is for the growth of the host that favours the solute most, with a chemical potential, counted from the element at 0 K, of −1.00 eV for Ta, in equilibrium with solid TaAl₃ from the Materials Project and solid Ta₆C₅ (structure by analogy). The heat would be 3.36 eV on Al, 4.20 eV on Ta1 and 11.85 eV on C, in the growth that favours each. So those differences needn't be site preferences. The La prefers the site of Ta2 to that of Al by 0.94 eV where the host is grown poorest in Ta, and the site of Ta2 to that of Al by 0.37 eV where it is poorest in Al or C. At saturation the heat on Ta2 is 3.87 eV, with chemical potentials, counted from the elements at 0 K, of −0.91 eV for La and −0.67 eV for Ta, in equilibrium with solid Ta₄C₃ from our own calculations, solid LaAl₂ from the Materials Project and solid Ta₆C₅ (structure by analogy). That heat depends on how stable solid Ta₄C₃ and solid Ta₆C₅ really are, for which only a predicted structure was used. The higher the heat at saturation, the less dissolves.", "With the La on Ta2, relaxing moves the nearest atoms: 3 C by 0.09 Å outwards. The La ends 0.29 Å off the site, and as nearest neighbours has 3 C at 2.46 Å and 3 Al at 2.92 Å. By the cell's stress and the host's bulk modulus, each atom of La would swell the crystal by 14.4 Å³, or 109% of a mean atom's volume. For the fixed cell's strain, 0.08 eV has been taken off its energy there. For a large misfit, larger cells changed the heats by up to 0.2 eV in our three tests, and may change them by more. This state has no moments, and no run started with one on the solute.", "On Al the La would change the volume by +13.3 Å³, and has 6 Ta at 2.96 Å and 6 Al at 3.15 Å. On Ta1 it would change the volume by +14.2 Å³, and has 6 C at 2.39 Å. On C it would change the volume by +21.8 Å³, and has 6 Ta at 2.59 to 2.69 Å and 6 C at 2.96 Å.", "No site between the atoms was calculated. Each cell was relaxed again after the La had been pushed 0.3 Å off its place, so that no symmetry could hold it. That gained no more than 0.02 eV. A lower form may still have been missed. Zero-point motion and the entropy of vibrations are left out."]}, "run_times": {"this_property": ["Choice of a supercell: 2 s on 16 vCPUs (AMD EPYC).", "r²SCAN single point, 2 runs (12 atoms, 1,323 k-points): 10 to 13 s each on 4 vCPUs (Intel Xeon 6975P-C).", "r²SCAN single point, 9 runs: from 8 s (12 atoms, 1,323 k-points) to 3.6 min (108 atoms, 147 k-points) on 16 vCPUs (AMD EPYC), summing to 19 min.", "r²SCAN relaxation in a fixed cell, 12 runs (108 atoms, 18 k-points): from 58 s (4 steps) to 3.6 min (8 steps) on 16 vCPUs (AMD EPYC), summing to 27 min.", "Together these used 12 vCPU-hours.", "Its runs, timed or not, include those on the perfect crystal, but not any shared ones behind its elements' energies and its competing phases."]}}